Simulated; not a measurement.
{"formula": "Rb2KYF6", "space_group": "P2_1/c", "property": "relaxed structure and formation energy", "method": {"name": "r²SCAN", "program": "dft", "known_error": "On oxides and halides in our tests, it missed measured formation enthalpies by 0.07 eV per atom and volumes by 1% on average. Its competing phases and elements may have used one too. Put on one zero, their energies agreed within 0.13 meV per atom in nine of ten, but about one magnetic run in fifty ended in another state."}, "notes": ["A learned potential took the relaxation's first steps, and DFT finished it. No distortion of lower symmetry was looked for, except any that an order of spins or orbitals brings, so the crystal may be unstable against one.", "The hull is built from a list of measured and predicted phases of these elements, in the same method. Most of those were relaxed by a learned potential and then loosely by DFT, which in a few left the potential's cell as it was.", "In our tests the cohesive energies of 22 transition metals missed by 0.4 eV per atom on average, and a compound carries its elements' errors in proportion.", "A label such as F1 counts that element's sites, in the structure's order.", "Our list of phases has no other structure of this formula, so none was compared.", "The gap of a halide in r²SCAN is typically 25 to 35% too narrow, by our tests."], "values": {"formation_energy_eV_per_atom": -3.578, "energy_above_hull_meV_per_atom": 5, "cohesive_energy_eV_per_atom": 4.75, "band_gap_eV": 7.34, "gap_is_direct": false, "least_direct_gap_eV": 7.38, "density_g_per_cm3": 3.47, "volume_Å3_per_atom": 19.74, "magnetic_order": "none", "dimensions_of_bonding": 3, "is_polar": false, "nearest_neighbours_Å": {"Y–F": 2.17, "K–F": 2.59, "Rb–F": 2.8}, "neighbours": {"Rb": "8 F at 2.80 to 3.34 Å [1 more F at 3.78 Å]", "K": "6 F (2 at 2.59, 2 at 2.60 and 2 at 2.63 Å) [KF₆ octahedron, angles 86 to 94°]", "Y": "6 F (4 at 2.17 and 2 at 2.18 Å) [YF₆ octahedron]", "F1": "1 Y at 2.17 Å, 1 K at 2.59 Å and 3 Rb (1 at 2.83, 1 at 3.10 and 1 at 3.23 Å)", "F2": "1 Y at 2.18 Å, 1 K at 2.63 Å and 3 Rb (1 at 2.81, 1 at 3.04 and 1 at 3.34 Å)", "F3": "1 Y at 2.17 Å, 1 K at 2.60 Å and 2 Rb at 2.80 and 2.86 Å"}, "shortest_distances_of_other_pairs_Å": {"Rb–K": 3.78, "Rb–Y": 3.8}, "lowest_mixture_of_other_formulas": [{"formula": "Rb2YF5", "space_group": "Pnma", "share_of_atoms": 0.8, "formation_energy_eV_per_atom": -3.746, "structure_is_by_analogy": true}, {"formula": "KF", "space_group": "Fm-3m", "share_of_atoms": 0.2, "formation_energy_eV_per_atom": -2.929, "structure_is_from": "the Materials Project"}], "energy_above_that_mixture_meV_per_atom": 5}, "structure": {"cell": {"a": 6.472, "b": 6.643, "c": 11.202, "beta": 124.93}, "sites": [["Rb", "4e", 0.2349, 0.0454, 0.7482], ["K", "2a", 0, 0, 0], ["Y", "2d", 0.5, 0, 0.5], ["F", "4e", 0.1891, 0.1864, 0.4582], ["F", "4e", 0.2633, 0.7349, 0.4456], ["F", "4e", 0.3643, 0.0376, 0.2735]], "relaxed_in": "r²SCAN", "before_relaxation": {"source": "a calculated one from the Materials Project", "space_group": "P2_1/c", "cell": {"a": 6.581, "b": 6.751, "c": 11.423, "beta": 124.91}, "sites": [["Rb", "4e", 0.2373, 0.0438, 0.7481], ["K", "2a", 0, 0, 0], ["Y", "2d", 0.5, 0, 0.5], ["F", "4e", 0.1879, 0.1819, 0.4589], ["F", "4e", 0.2694, 0.7329, 0.4462], ["F", "4e", 0.3647, 0.0388, 0.2751]]}}, "notes_on_the_results": {"notes": ["The formation energy is relative to bcc Rb, bcc K, hcp Y (ferromagnetic in r²SCAN, unlike the real metal; the moments lower it by about 40 meV per atom) and F₂ molecules.", "The relaxed crystal is itself among the listed phases, one from the Materials Project, and the Materials Project or the COD lists a sample in its space group.", "No moments survive from a start with parallel spins.", "The band gap is indirect, from the zone-boundary point k = (0, 0.5, 0.5) to Γ. The least direct gap lies at Γ. Here k is in the reciprocal axes of the conventional cell."]}, "run_times": {"relaxation_and_ground_state": ["r²SCAN single point, 2 runs (20 atoms): 14 s (24 k-points, spin-polarised) and 24 s (96 k-points) on 4 vCPUs (Intel Xeon 6975P-C).", "r²SCAN relaxation (20 atoms, 24 k-points, 5 steps): 6 s on 16 vCPUs (AMD EPYC).", "r²SCAN single point with band energies, 2 runs (20 atoms, 24 k-points): 16 s (bands at 21 k-points) and 48 s (bands at 79 k-points) on 4 vCPUs (Intel Xeon).", "Together these used 8.4 vCPU-minutes."]}}